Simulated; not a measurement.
{"formula": "C10H8Br2Cl2CuN2", "space_group": "P2_1/c", "property": "magnetic ground state among collinear orders", "method": {"name": "r²SCAN+rVV10", "program": "dft", "known_error": "On insulators without a U in our tests, it told rightly whether a magnet has a net moment or is an antiferromagnet in 124 of 135, missed measured ordered moments by 0.4 μB on average, and gave an order to 9 of 22 that really have none. Its competing phases and elements may have used any of our builds. Put on one zero, their energies agreed within 0.13 meV per atom in nine of ten, but about one magnetic run in fifty ended in another state."}, "notes": ["The moments are spins alone, and a site's is that within a sphere whose radius is about 0.4 of its atom's shortest bond.", "This is the lowest state found from nine collinear starts.", "Without a U, the gap in r²SCAN+rVV10 of a compound with moments on an open d shell can be several times too narrow."], "caution": "Some of these results are doubtful; see the notes after them.", "structure": {"cell": {"a": 8.456, "b": 6.314, "c": 14.213, "beta": 118.65}, "sites": [["N", "4e", 0.2651, 0.0008, 0.0694], ["H", "4e", 0.2176, 0.5018, 0.2951], ["H", "4e", 0.28, 0.7121, 0.1404], ["H", "4e", 0.3809, 0.1994, 0.2684], ["H", "4e", 0.3937, 0.6953, 0.91], ["Cu", "2a", 0, 0, 0], ["C", "4e", 0.353, 0.162, 0.0556], ["C", "4e", 0.3635, 0.502, 0.3324], ["C", "4e", 0.3592, 0.6617, 0.6321], ["C", "4e", 0.4548, 0.1671, 0.8177], ["C", "4e", 0.4605, 0.6711, 0.3966], ["Br", "4e", 0.2081, 0.116, 0.4666], ["Cl", "4e", 0.0122, 0.1723, 0.1432]], "relaxed_in": "r²SCAN+rVV10", "starting_structure": "a measured one from the Crystallography Open Database"}, "values": {"magnetic_order": "ferromagnetic", "kind_of_order_is_decided_in_this_method": false, "net_moment_μB_per_formula_unit": 1.0, "magnetisation_T": 0.035, "site_moments_μB": {"N": 0.05, "Cu": 0.58, "Cl": 0.1}}, "ground_state": {"method": "r²SCAN+rVV10", "program": "dft", "energy_above_hull_meV_per_atom": 306}, "notes_on_the_results": {"notes": ["The lowest orders that were compared lie within 1 meV per magnetic atom of each other, so in this method the crystal would order only below about 10 K, if at all, unless other pairs of spins couple more strongly.", "The magnetic order is undecided, since the lowest states are too close to rank with confidence. One of them has opposed spins and no net moment, and the values are for another."]}}